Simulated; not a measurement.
{"formula": "NaSm2CuS4", "space_group": "Cmcm", "property": "refractive index and optical absorption", "method": {"name": "r²SCAN by independent particles, moved to HSE06's gap, without excitons, local fields, phonons or spin–orbit coupling", "program": "our DFT code", "known_error": "We have no test with 4f electrons held in the core, and in our tests on 54 other crystals with direct gaps over 1.2 eV, it missed the refractive index measured below the gap by 3% on average."}, "notes": ["The 4f electrons of Sm are held in the core, so every transition from or to them is missing, and the real crystal can absorb light below these onsets.", "The onsets share the error of HSE06's gap. In our tests on 80 compounds of Cu or Ag, HSE06 missed the measured gap by 0.35 eV on average, and was usually too narrow.", "Coordinates of k are in the reciprocal axes of the conventional cell.", "The remaining notes are on the crystal's structure and ground state.", "Sm is calculated as trivalent, with its 4f electrons held in the core, so their moment and levels are left out. Its PAW file is pslibrary's, regenerated with an added f projector that was set by agreement with VASP.", "Sm's empty 4f level may really lie below the conduction band, and narrow the gap.", "r²SCAN puts Cu's and Ag's filled d levels too high, so such a compound's gap is typically 0.6 to 1.1 eV too narrow, and can close."], "caution": "Some of these results are doubtful; see the notes after them.", "structure": {"cell": {"a": 3.971, "b": 13.261, "c": 13.83}, "sites": [["Na", "4c", 0, 0.1101, 0.25], ["Sm", "8f", 0, 0.3651, 0.0652], ["Cu", "4c", 0, 0.8414, 0.25], ["S", "4a", 0, 0, 0], ["S", "4c", 0, 0.4415, 0.25], ["S", "8f", 0, 0.2689, 0.6186]], "relaxed_in": "r²SCAN", "starting_structure": "a calculated one from the Alexandria database"}, "values": {"refractive_index_at_long_wavelengths": 2.42, "electronic_permittivity": 5.86, "refractive_index_at_589_nm": 2.63, "refractive_index_at_589_nm_by_polarisation": {"along a": 2.6, "along b": 2.57, "along c": 2.71}, "birefringence_at_long_wavelengths": 0.126, "birefringence_at_589_nm": 0.14, "abbe_number": null, "onset_of_direct_absorption_at_1_per_μm_eV": 2.21, "onset_above_band_gap_eV": 0.41, "onset_of_direct_absorption_at_10_per_μm_eV": 3.54, "direct_absorption_at_589_nm_per_μm": 0.26, "efficiency_of_an_ideal_solar_cell_0.5_μm_thick_by_direct_absorption_percent": 13.2}, "ground_state": {"method": "r²SCAN", "program": "our DFT code", "energy_above_hull_meV_per_atom": 19, "magnetic_order_without_4f_moments": "none"}, "notes_on_the_results": {"notes": ["Every transition is moved up by 0.75 eV, which makes the least direct gap 1.91 eV, as in HSE06. The band gap in HSE06 is 1.80 eV, and without phonons nothing is absorbed between the two.", "The transition across r²SCAN's least direct gap, at the zone-boundary point k = (0, 1, 0), is forbidden or nearly so: its Kane energy 2|p|²/m is under 0.01 eV. The first transition at that point whose mean Kane energy is 1 eV or more lies 1.38 eV higher.", "Some polarisation reaches 1 per μm at 2.18 eV, and at 3.09 eV all of them do, a spread of 0.91 eV. By axis, it is first reached at 3.08 eV along a, 2.21 eV along b and 2.18 eV along c.", "Up to 9 eV, the mean ε₂, smoothed by 0.1 eV, has peaks of 8.9 at 4.3 eV, 5.8 at 5.1 eV and 6.9 at 7.4 eV.", "Light of 589 nm lies above the direct gap, so the index there is the real part of a complex one, which we haven't tested and which can change fast with the wavelength. The mean index rises by 0.1103 from 656 to 486 nm, for an Abbe number of 14.8, which doesn't count, since the crystal absorbs at or near those wavelengths.", "Sunlight (AM1.5G) offers 19.6 mA/cm² above the band gap of 1.80 eV, of which a film 500 nm thick on a mirror, with no reflection at its front, absorbs 9.7 by direct transitions. With only the radiative loss of a perfect absorber with that gap, a film's efficiency would be 13.2%."]}, "run_times": {"this_property": ["Our DFT code, HSE06 single point with band energies (16 atoms, 40 k-points, bands at 2 k-points): 3.7 min on 16 vCPUs (Intel Xeon).", "Our DFT code, r²SCAN single point with independent-particle optics (16 atoms, 48 k-points, 24-point k-mesh for the optics, 162 bands, k·p interpolation between the k-points): 2.6 min on 4 vCPUs (Intel Xeon).", "Our DFT code, r²SCAN single point with independent-particle optics (16 atoms, 48 k-points, 1 k-point for the optics, 44 empty bands): 44 s on 4 vCPUs (Intel Xeon).", "Together these used 73 vCPU-minutes."]}}